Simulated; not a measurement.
{"fragment": "SiClOH", "formula": "SiHOCl", "face": "CsCl-type RuSi(110)", "about": "Part of a network of reactions for the thermal atomic layer deposition of RuSi on itself. The slab was cut from the crystal at rev-vdW-DF2's lattice (a = 2.931 Å), and is 6.3 Å thick, with its lowest 50% of atoms held and Ru and Si outermost. In rev-vdW-DF2 it had the lowest surface energy of 8 endings of 5 low-index faces that aren't polar, each in its smallest cell, at chemical potentials midway between those of the film's equilibria with its two neighbouring solids. In rev-vdW-DF2's tests of this slab with Cl, CO and an adatom, a finer k-mesh than the energies' moved an energy of adsorption by up to 0.03 eV (1.5%), a wider cell (where the site was the same) by 0.02 eV (1.1%), and more held layers by 0.04 eV (2.2%), where the percentages are of those energies' mean size. The film is taken to be this form of the crystal, though it may grow in another, or be amorphous.", "method": "Plane-wave PAW DFT. rev-vdW-DF2 made the structures and vibrations, from starts that learned potentials proposed, and r²SCAN+rVV10, optB88-vdW and RPBE are single points on those structures. optB88-vdW is close kin to rev-vdW-DF2, so their agreement shows little, and RPBE has no dispersion, so it binds large fragments too weakly. A star marks what is adsorbed. Each fragment is alone in its cell on a clean face, where a film that grows is crowded and rough. Energies are electronic, with no zero-point energy unless they say so. The slab is Ru32Si32, with its lowest 32 atoms held, in a cell of 0.97 nm² by 22.5 Å, with a dipole correction. Its k-mesh is 2×2 shifted for structures and 3×3 for energies, which are extrapolated from a Gaussian smearing of 0.2 eV. Each energy had a search for lower electronic states. rev-vdW-DF2's also tested for a magnet, and the other methods have spin only where it found one. Free molecules and solids were relaxed in rev-vdW-DF2 too, in cells and meshes of their own, and each method has one cutoff for them and the slab. Atoms count as bonded within 1.22 times the sum of their covalent radii plus 0.1 Å, and hollows of different stacking aren't told apart. Wavenumbers are with the slab held still, so by the reduced mass the stretch of a bond to one of its atoms is too low, by up to about half where that atom is much the lighter.", "search": "The learned potential PET-MAD relaxed 112 starts, which were made by docking it at random sites. It then tried 64 changes to the lowest. Another learned potential relaxed 144 more starts. DFT relaxed 5 of the proposed structures.", "known_errors": ["Against 9 binding energies of H, O and small molecules on Ru, Rh and Ir, derived from measurements, the mean absolute error was 0.33 eV (29% of the mean size) in rev-vdW-DF2, 0.49 (43%) in r²SCAN+rVV10, 0.33 (29%) in optB88-vdW and 0.29 (25%) in RPBE. In rev-vdW-DF2, all of them were too strong. RPBE's error is mostly that of NH₃ and two alkanes, which it binds too weakly or not at all. In rev-vdW-DF2, 7 differences between them of over 0.2 eV (0.61 on average) were 25% off, and 100% had the right sign. So rev-vdW-DF2 missed our pass mark (0.2 eV and 25%, with differences under 50% off and 85% right in sign). Trends between faces are barely tested. No measured case had a halogen, a precursor or a large ligand, or was on Mo or a compound.", "A random 75 early fragments were searched again, about three times as hard and from another seed. In rev-vdW-DF2 that found a state over 0.1 eV lower (3% of a mean formation energy) in 6 of them, by at most 0.8 eV. The larger ones among them had had about 50 to 65 starts on PET-MAD, where later ones have 112."], "formation_energy_eV": {"reaction": "H2O(g) + SiH4(g) + HCl(g) → SiClOH* + 3 H2(g)", "rev-vdW-DF2": -2.75, "r²SCAN+rVV10": -2.83, "optB88-vdW": -2.74, "RPBE": -1.91, "range": "0.92 eV, 36% of their mean size (0.09 eV without RPBE)", "signs": "agree"}, "in_rev-vdW-DF2": {"bonded": "Si to 2 Ru and 2 Si", "bonds_to_the_slab_Å": {"Si3–Ru(s)": [2.43, 2.43], "Si3–Si(s)": [2.91, 2.92]}, "own_bonds_Å": {"O1–H2": 0.97, "O1–Si3": 1.66, "Si3–Cl4": 2.11}, "bader_charge_e": 0.19, "bader_charges_e": {"O1": -1.38, "H2": 0.58, "Si3": 1.73, "Cl4": -0.75}, "work_function_eV": {"clean": 5.14, "with_it": 4.98}, "d_band_centre_of_the_bonded_atoms_when_clean_eV": -1.33, "largest_move_of_a_slab_atom_Å": 0.11, "wavenumbers_cm-1": "53 53 97 131 183 189 291 299 474 785 863 3699", "poses_and_their_eV_above_it_on_the_structures_mesh": [["Si to 2 Ru and 2 Si", 0.0], ["Si to 2 Ru and 1 Si", 0.04], ["Si to 1 Ru", 0.23]], "structure_Å": "O1 0.00 0.00 2.89; H2 0.14 -0.09 3.85; Si3 1.07 -0.76 1.89; Cl4 2.38 -1.69 3.25; Si(s) -0.68 0.47 -0.08; Si(s) 2.82 -2.01 -0.09; Ru(s) 1.91 0.41 -0.07; Ru(s) 0.24 -1.95 -0.06"}, "run_times": ["a search for a fragment's poses with the learned potential PET-MAD (68 atoms): 517 s on 16 vCPUs (AMD EPYC).", "relaxations with a learned potential, and not DFT (68 atoms): 21 s on one shared H100.", "rev-vdW-DF2 relaxation of a slab, 6 runs (64 to 68 atoms): 22 to 133 s each on 16 vCPUs (AMD EPYC).", "rev-vdW-DF2 single point on a slab, with a search for lower electronic states, 3 runs (64 to 68 atoms): 13 to 229 s each on 16 vCPUs (AMD EPYC).", "r²SCAN+rVV10 single point on a slab, with a search for lower electronic states, 2 runs (64 to 68 atoms): 57 to 109 s each on 16 vCPUs (AMD EPYC).", "optB88-vdW single point on a slab, with a search for lower electronic states, 2 runs (64 to 68 atoms): 25 to 47 s each on 16 vCPUs (AMD EPYC).", "RPBE single point on a slab, with a search for lower electronic states, 2 runs (64 to 68 atoms): 15 to 30 s each on 16 vCPUs (AMD EPYC).", "rev-vdW-DF2 force constants of an adsorbate by finite differences in the DFT code (68 atoms): 320 s on 16 vCPUs (AMD EPYC)."]}